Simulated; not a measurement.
{"material": "amorphous HfO₂ on Ge", "family": "amorphous oxides melted in DFT on cubic channels", "design": {"channel": "Ge", "host": "Hf", "guest": null, "share": 0.4, "nitrogen": 0}, "what": "one periodic stack of amorphous HfO₂ and Ge(001), with two interfaces", "formula": "Hf41Ge88O98", "method": "A stack is periodic, with two abrupt interfaces on Ge(001), and has no native oxide, interlayer, hydrogen or fixed charge. The insulator has just enough extra anions to take the electrons of the faces' cut bonds. The insulator was first melted and quenched between the faces by the learned potential PET-MAD. It was melted again by Langevin dynamics in r²SCAN (420 eV, Γ point, steps of 3 fs, every mass set to 25 u), for 3.6 ps at 4500 K, and cooled over 8.1 ps. The channel was held as the potential had left it, and its outer three planes were freed below 1100 K. Then r²SCAN relaxed it for up to about eight steps at one k-point, with the channel's inner planes held, and lined up the two sides by the potentials at their atoms. The insulator's edges are medians over 6 cells of the glass alone, which PET-MAD quenched and r²SCAN relaxed. They are from PBE0 with 1/ε∞ of exact exchange, in one snapshot of PET-MAD's zero-point and 300 K vibrations. The channel's edges are HSE06's at r²SCAN's lattice, with the valence edge raised as spin–orbit coupling raises r²SCAN's. The code is our DFT code, but for the channel's lattice and spin–orbit shift and the glass's ε∞, which are VASP's.", "check_against_measurements": {"summary": "This method failed its check, on eight pairs whose measured values were already known, all by internal photoemission in one group. The insulator's conduction edge over the channel's valence edge was 0.46 eV off about its mean miss (root mean square), where 0.35 was asked. The same stacks gave about 0.6 without the DFT melt, and one value for every pair would give 0.22. The edge lay 0.4 eV too low on silicon, on average, with ZrO₂'s 0.9 eV too low, and 0.4 eV too high on Ge and GaAs. Barriers for holes weren't scored. The channel's gap, which the barrier for electrons subtracts, is unchecked, as are the density, the permittivity and the bonds.", "properties": {}}, "caveats": ["The channel's faces keep much of the shape that the potential gave them. In trials, about three quarters of silicon's bonds to the insulator outlasted the DFT melt, and a third of Ge's and GaAs's. A silica-rich glass may melt only in part, as half or more of a silica layer's bonds outlasted it too.", "A stack has a gap if r²SCAN gives it over 0.3 eV at its one k-point. The others are averaged in, and the mean is unsound if they are the majority.", "By our own rule, a cell is partly crystallised if its cations' strongest Bragg peak is over half a perfect crystal's. Glassy ones have 0.15 to 0.4 of it, and some lie between.", "The hybrid's gaps of these glasses can miss those of real films by about 2 eV either way. Silica's is 9.9 eV against a measured 8.9 (Afanas'ev and Stesmans, 2000)."], "against_photoemission": "In this design's mean, the insulator's conduction edge over the channel's valence edge is 0.55 eV above one group's measured value, and the barrier for holes is within 0.1 eV of what follows from that group's gap of the insulator. Without the DFT melt, the insulator's conduction edge over the channel's valence edge is 0.64 eV above one group's measured value, and the barrier for holes is within 0.1 eV of what follows from that group's gap of the insulator.", "this_stack": {"electron_barrier_ev": 2.368, "hole_barrier_ev": 3.247, "r2scan_gap_at_one_k_point_ev": 0.58}, "mean_of_all_stacks": {"electron_barrier_ev": 2.605, "hole_barrier_ev": 3.009, "percent_with_a_gap": 80.0}, "partly_crystallised": false, "strongest_bragg_peak_of_the_cations": 0.193, "mean_atom_of_the_channel_faces": {"bonds_to_insulator_anions": 1.938, "bonds_to_insulator_cations": 0.0, "bonds_along_the_face": 0.0, "share_with_under_four_bonds": 0.125}, "largest_force_left_ev_angstrom": 0.093, "without_the_dft_melt": {"electron_barrier_ev": 2.842, "hole_barrier_ev": 2.774}, "share_of_face_bonds_that_outlasted_the_dft_melt": 0.35, "share_of_insulator_bonds_that_outlasted_it": 0.13, "oxygen_oxygen_bonds": 0, "structure_from_learned_potential": {"lattice_angstrom": [[11.361, 0.0, 0.0], [0.0, 11.361, 0.0], [0.0, 0.0, 31.105]], "sites_fractional": [["Ge", 0.9756, 0.9702, 0.4566], ["Ge", 0.2825, 0.2639, 0.4569], ["Ge", 0.9988, 0.4571, 0.4622], ["Ge", 0.3102, 0.7677, 0.4743], ["Ge", 0.5177, 0.9785, 0.4547], ["Ge", 0.7585, 0.2725, 0.4632], ["Ge", 0.4954, 0.4775, 0.458], ["Ge", 0.7555, 0.753, 0.4483], ["Ge", 0.1374, 0.3688, 0.4105], ["Ge", 0.391, 0.1198, 0.4139], ["Ge", 0.1367, 0.8589, 0.419], ["Ge", 0.3772, 0.6237, 0.4163], ["Ge", 0.6325, 0.3749, 0.4103], ["Ge", 0.8701, 0.1257, 0.4158], ["Ge", 0.6296, 0.8689, 0.4019], ["Ge", 0.8915, 0.6112, 0.416], ["Ge", 0.0003, 0.2467, 0.3676], ["Ge", 0.2506, 0.998, 0.3698], ["Ge", 0.0051, 0.7472, 0.3685], ["Ge", 0.2516, 0.5043, 0.3667], ["Ge", 0.5028, 0.2501, 0.3661], ["Ge", 0.7543, 0.0057, 0.3645], ["Ge", 0.495, 0.743, 0.3645], ["Ge", 0.7566, 0.5035, 0.3668], ["Ge", 0.125, 0.125, 0.3196], ["Ge", 0.375, 0.375, 0.3196], ["Ge", 0.125, 0.625, 0.3196], ["Ge", 0.375, 0.875, 0.3196], ["Ge", 0.625, 0.125, 0.3196], ["Ge", 0.875, 0.375, 0.3196], ["Ge", 0.625, 0.625, 0.3196], ["Ge", 0.875, 0.875, 0.3196], ["Ge", 0.0, 0.0, 0.2739], ["Ge", 0.25, 0.25, 0.2739], ["Ge", 0.0, 0.5, 0.2739], ["Ge", 0.25, 0.75, 0.2739], ["Ge", 0.5, 0.0, 0.2739], ["Ge", 0.75, 0.25, 0.2739], ["Ge", 0.5, 0.5, 0.2739], ["Ge", 0.75, 0.75, 0.2739], ["Ge", 0.125, 0.375, 0.2283], ["Ge", 0.375, 0.125, 0.2283], ["Ge", 0.125, 0.875, 0.2283], ["Ge", 0.375, 0.625, 0.2283], ["Ge", 0.625, 0.375, 0.2283], ["Ge", 0.875, 0.125, 0.2283], ["Ge", 0.625, 0.875, 0.2283], ["Ge", 0.875, 0.625, 0.2283], ["Ge", 0.0, 0.25, 0.1826], ["Ge", 0.25, 0.0, 0.1826], ["Ge", 0.0, 0.75, 0.1826], ["Ge", 0.25, 0.5, 0.1826], ["Ge", 0.5, 0.25, 0.1826], ["Ge", 0.75, 0.0, 0.1826], ["Ge", 0.5, 0.75, 0.1826], ["Ge", 0.75, 0.5, 0.1826], ["Ge", 0.125, 0.125, 0.137], ["Ge", 0.375, 0.375, 0.137], ["Ge", 0.125, 0.625, 0.137], ["Ge", 0.375, 0.875, 0.137], ["Ge", 0.625, 0.125, 0.137], ["Ge", 0.875, 0.375, 0.137], ["Ge", 0.625, 0.625, 0.137], ["Ge", 0.875, 0.875, 0.137], ["Ge", 0.0047, 0.9967, 0.0861], ["Ge", 0.2475, 0.2492, 0.0911], ["Ge", 0.0005, 0.4961, 0.0889], ["Ge", 0.2433, 0.7544, 0.0889], ["Ge", 0.4987, 0.0047, 0.0937], ["Ge", 0.7539, 0.2476, 0.0912], ["Ge", 0.4956, 0.5033, 0.0926], ["Ge", 0.7571, 0.7418, 0.09], ["Ge", 0.1056, 0.3501, 0.0438], ["Ge", 0.3717, 0.1186, 0.0466], ["Ge", 0.1196, 0.8657, 0.0349], ["Ge", 0.3695, 0.6252, 0.0466], ["Ge", 0.6135, 0.3658, 0.0514], ["Ge", 0.8781, 0.1284, 0.0418], ["Ge", 0.634, 0.8848, 0.0533], ["Ge", 0.8663, 0.6083, 0.0394], ["Ge", 0.9366, 0.2685, 0.9827], ["Ge", 0.281, 0.9789, 0.9959], ["Ge", 0.9754, 0.7376, 0.9891], ["Ge", 0.2607, 0.4647, 0.0084], ["Ge", 0.505, 0.2379, 0.0024], ["Ge", 0.7297, 0.017, 0.0002], ["Ge", 0.4946, 0.7766, 0.0114], ["Ge", 0.7226, 0.4697, 0.9974], ["O", 0.4628, 0.1186, 0.8747], ["O", 0.2911, 0.207, 0.8262], ["O", 0.5819, 0.5758, 0.7945], ["O", 0.2716, 0.0725, 0.951], ["O", 0.3917, 0.7276, 0.5241], ["O", 0.4619, 0.687, 0.5995], ["O", 0.8929, 0.8657, 0.7847], ["Hf", 0.8271, 0.688, 0.5916], ["O", 0.8422, 0.4434, 0.8862], ["O", 0.5646, 0.2231, 0.7956], ["O", 0.2322, 0.622, 0.5948], ["Hf", 0.2813, 0.1491, 0.8939], ["Hf", 0.3085, 0.7835, 0.5834], ["O", 0.6067, 0.1081, 0.9831], ["O", 0.4086, 0.4176, 0.5708], ["O", 0.1194, 0.7275, 0.5313], ["Hf", 0.7805, 0.2085, 0.578], ["O", 0.6053, 0.9821, 0.5007], ["O", 0.5862, 0.7609, 0.9651], ["O", 0.6322, 0.2777, 0.873], ["O", 0.397, 0.8019, 0.709], ["Hf", 0.0674, 0.5741, 0.5614], ["Hf", 0.6994, 0.5335, 0.7502], ["Hf", 0.9477, 0.3923, 0.7715], ["O", 0.1166, 0.2065, 0.8817], ["O", 0.4256, 0.7832, 0.8462], ["O", 0.8593, 0.8273, 0.9699], ["Hf", 0.6804, 0.5318, 0.891], ["O", 0.2882, 0.5626, 0.8648], ["Hf", 0.4382, 0.6065, 0.8251], ["O", 0.1312, 0.8366, 0.6121], ["O", 0.6001, 0.014, 0.631], ["O", 0.0737, 0.4742, 0.8703], ["O", 0.4085, 0.3516, 0.479], ["O", 0.7956, 0.1866, 0.6419], ["O", 0.1733, 0.6528, 0.6928], ["Hf", 0.3049, 0.4746, 0.6139], ["Hf", 0.7844, 0.9643, 0.8184], ["Hf", 0.7346, 0.2429, 0.821], ["O", 0.0241, 0.0057, 0.5082], ["Hf", 0.9207, 0.019, 0.9026], ["Hf", 0.5123, 0.3046, 0.5411], ["Hf", 0.5653, 0.6609, 0.5458], ["O", 0.6419, 0.503, 0.6935], ["O", 0.4161, 0.0165, 0.7808], ["O", 0.9341, 0.2701, 0.827], ["O", 0.6152, 0.9512, 0.8099], ["Hf", 0.451, 0.7839, 0.9145], ["O", 0.4232, 0.1595, 0.5394], ["Hf", 0.034, 0.9366, 0.7456], ["Hf", 0.6133, 0.1252, 0.912], ["O", 0.0878, 0.7064, 0.8659], ["Hf", 0.502, 0.9034, 0.6708], ["O", 0.5611, 0.9323, 0.9019], ["O", 0.8999, 0.8319, 0.5602], ["O", 0.4673, 0.0622, 0.6981], ["O", 0.6112, 0.2688, 0.5942], ["O", 0.9187, 0.1814, 0.9315], ["Hf", 0.071, 0.8836, 0.5521], ["Hf", 0.426, 0.4384, 0.9326], ["Hf", 0.1331, 0.879, 0.8591], ["O", 0.7878, 0.0506, 0.5587], ["O", 0.5122, 0.4747, 0.8717], ["O", 0.9339, 0.2695, 0.5621], ["O", 0.3848, 0.899, 0.4627], ["O", 0.7653, 0.0993, 0.8655], ["Hf", 0.4496, 0.96, 0.8368], ["O", 0.6485, 0.9399, 0.719], ["Hf", 0.1156, 0.1818, 0.8132], ["O", 0.4136, 0.5123, 0.66], ["O", 0.1456, 0.4098, 0.5914], ["O", 0.6679, 0.7301, 0.4947], ["Hf", 0.3293, 0.0752, 0.5839], ["O", 0.992, 0.621, 0.6191], ["Hf", 0.9852, 0.3294, 0.8919], ["O", 0.6861, 0.2622, 0.5145], ["O", 0.2702, 0.9919, 0.859], ["Hf", 0.0536, 0.746, 0.6608], ["Hf", 0.7436, 0.9062, 0.531], ["Hf", 0.1022, 0.275, 0.5525], ["O", 0.4012, 0.6237, 0.9341], ["O", 0.2536, 0.9262, 0.5487], ["O", 0.0222, 0.3704, 0.9531], ["O", 0.8862, 0.99, 0.7069], ["O", 0.6224, 0.7584, 0.6692], ["O", 0.3946, 0.871, 0.9791], ["Hf", 0.7783, 0.8282, 0.7011], ["Hf", 0.2104, 0.6358, 0.9149], ["O", 0.8993, 0.5932, 0.5458], ["O", 0.7961, 0.3388, 0.9806], ["O", 0.9233, 0.2792, 0.7261], ["O", 0.3695, 0.431, 0.8055], ["O", 0.6251, 0.4919, 0.9501], ["O", 0.1358, 0.8379, 0.7889], ["Hf", 0.8195, 0.1553, 0.7034], ["O", 0.7531, 0.0005, 0.9421], ["O", 0.1481, 0.8802, 0.7027], ["O", 0.6753, 0.7903, 0.5717], ["O", 0.6678, 0.5783, 0.5953], ["O", 0.8038, 0.6473, 0.92], ["O", 0.3978, 0.3861, 0.9967], ["O", 0.2978, 0.6356, 0.7838], ["O", 0.5196, 0.2669, 0.9459], ["O", 0.8781, 0.5312, 0.7401], ["O", 0.7499, 0.7061, 0.7477], ["Hf", 0.5634, 0.5997, 0.6487], ["O", 0.0917, 0.0926, 0.7614], ["O", 0.3966, 0.1831, 0.6278], ["O", 0.6066, 0.6949, 0.8868], ["O", 0.267, 0.7992, 0.9084], ["O", 0.8441, 0.8753, 0.4729], ["O", 0.0439, 0.6555, 0.946], ["O", 0.347, 0.3182, 0.8956], ["O", 0.824, 0.8766, 0.8754], ["Hf", 0.5594, 0.1675, 0.6497], ["O", 0.3803, 0.9152, 0.6193], ["Hf", 0.7239, 0.8095, 0.9235], ["O", 0.8607, 0.7837, 0.6465], ["Hf", 0.1966, 0.4988, 0.8133], ["Hf", 0.566, 0.0714, 0.7524], ["O", 0.7686, 0.1091, 0.7775], ["O", 0.0052, 0.0198, 0.843], ["O", 0.6472, 0.195, 0.7091], ["Hf", 0.9231, 0.6825, 0.7743], ["Hf", 0.2504, 0.7558, 0.735], ["O", 0.054, 0.5616, 0.7841], ["O", 0.0792, 0.4544, 0.5114], ["O", 0.1907, 0.2307, 0.4994], ["O", 0.0567, 0.9252, 0.9158], ["O", 0.7652, 0.3929, 0.7888], ["O", 0.1218, 0.3463, 0.7888], ["O", 0.1706, 0.1434, 0.585], ["O", 0.9595, 0.7678, 0.7179], ["Hf", 0.9458, 0.6058, 0.883], ["O", 0.556, 0.5047, 0.5103], ["Hf", 0.4469, 0.3007, 0.837], ["O", 0.8821, 0.361, 0.476], ["O", 0.8519, 0.6347, 0.8315], ["O", 0.2433, 0.485, 0.9517]]}, "structure_after_r2scan_melt": {"lattice_angstrom": [[11.361, 0.0, 0.0], [0.0, 11.361, 0.0], [0.0, 0.0, 31.105]], "sites_fractional": [["Ge", 0.9802, 0.9688, 0.4615], ["Ge", 0.2782, 0.2646, 0.4508], ["Ge", 0.0113, 0.4596, 0.4577], ["Ge", 0.3151, 0.7944, 0.4701], ["Ge", 0.5253, 0.9831, 0.458], ["Ge", 0.7757, 0.2791, 0.4681], ["Ge", 0.4906, 0.4673, 0.4734], ["Ge", 0.7654, 0.7591, 0.4523], ["Ge", 0.1232, 0.3527, 0.4055], ["Ge", 0.3869, 0.1086, 0.4138], ["Ge", 0.1443, 0.8743, 0.4188], ["Ge", 0.4134, 0.6376, 0.4261], ["Ge", 0.6318, 0.3795, 0.4182], ["Ge", 0.8721, 0.1219, 0.4199], ["Ge", 0.6337, 0.8695, 0.4054], ["Ge", 0.891, 0.614, 0.4168], ["Ge", 0.9864, 0.2358, 0.3651], ["Ge", 0.2494, 0.0004, 0.367], ["Ge", 0.0102, 0.7495, 0.3696], ["Ge", 0.2359, 0.487, 0.3635], ["Ge", 0.5067, 0.2507, 0.3689], ["Ge", 0.7555, 0.0082, 0.3659], ["Ge", 0.5005, 0.7496, 0.3652], ["Ge", 0.754, 0.501, 0.3691], ["Ge", 0.125, 0.125, 0.3196], ["Ge", 0.375, 0.375, 0.3196], ["Ge", 0.125, 0.625, 0.3196], ["Ge", 0.375, 0.875, 0.3196], ["Ge", 0.625, 0.125, 0.3196], ["Ge", 0.875, 0.375, 0.3196], ["Ge", 0.625, 0.625, 0.3196], ["Ge", 0.875, 0.875, 0.3196], ["Ge", 0.0, 0.0, 0.2739], ["Ge", 0.25, 0.25, 0.2739], ["Ge", 0.0, 0.5, 0.2739], ["Ge", 0.25, 0.75, 0.2739], ["Ge", 0.5, 0.0, 0.2739], ["Ge", 0.75, 0.25, 0.2739], ["Ge", 0.5, 0.5, 0.2739], ["Ge", 0.75, 0.75, 0.2739], ["Ge", 0.125, 0.375, 0.2283], ["Ge", 0.375, 0.125, 0.2283], ["Ge", 0.125, 0.875, 0.2283], ["Ge", 0.375, 0.625, 0.2283], ["Ge", 0.625, 0.375, 0.2283], ["Ge", 0.875, 0.125, 0.2283], ["Ge", 0.625, 0.875, 0.2283], ["Ge", 0.875, 0.625, 0.2283], ["Ge", 0.0, 0.25, 0.1826], ["Ge", 0.25, 0.0, 0.1826], ["Ge", 0.0, 0.75, 0.1826], ["Ge", 0.25, 0.5, 0.1826], ["Ge", 0.5, 0.25, 0.1826], ["Ge", 0.75, 0.0, 0.1826], ["Ge", 0.5, 0.75, 0.1826], ["Ge", 0.75, 0.5, 0.1826], ["Ge", 0.125, 0.125, 0.137], ["Ge", 0.375, 0.375, 0.137], ["Ge", 0.125, 0.625, 0.137], ["Ge", 0.375, 0.875, 0.137], ["Ge", 0.625, 0.125, 0.137], ["Ge", 0.875, 0.375, 0.137], ["Ge", 0.625, 0.625, 0.137], ["Ge", 0.875, 0.875, 0.137], ["Ge", 0.9992, 0.001, 0.0914], ["Ge", 0.2495, 0.2462, 0.0911], ["Ge", 0.9952, 0.5024, 0.0904], ["Ge", 0.2413, 0.7539, 0.0886], ["Ge", 0.4997, 0.002, 0.0944], ["Ge", 0.7455, 0.255, 0.0901], ["Ge", 0.4989, 0.5031, 0.0903], ["Ge", 0.7505, 0.7527, 0.0878], ["Ge", 0.1267, 0.3769, 0.0465], ["Ge", 0.3723, 0.1123, 0.0475], ["Ge", 0.118, 0.8893, 0.0404], ["Ge", 0.3803, 0.6341, 0.0445], ["Ge", 0.6264, 0.383, 0.0402], ["Ge", 0.8617, 0.1183, 0.0466], ["Ge", 0.6195, 0.8949, 0.0455], ["Ge", 0.8821, 0.6256, 0.0387], ["Ge", 0.9411, 0.2395, 0.9892], ["Ge", 0.265, 0.9953, 0.9927], ["Ge", 0.9996, 0.7569, 0.9892], ["Ge", 0.2643, 0.4914, 0.0039], ["Ge", 0.4862, 0.2532, 0.0047], ["Ge", 0.7317, 0.0288, 0.9934], ["Ge", 0.4871, 0.7792, 0.0016], ["Ge", 0.7665, 0.4896, 0.9922], ["O", 0.7786, 0.1191, 0.87], ["O", 0.0831, 0.1742, 0.7224], ["O", 0.5673, 0.7189, 0.8102], ["O", 0.0511, 0.7788, 0.815], ["O", 0.6691, 0.2353, 0.6065], ["O", 0.5011, 0.9337, 0.8167], ["O", 0.6293, 0.0098, 0.6546], ["Hf", 0.1564, 0.3521, 0.5466], ["O", 0.751, 0.5649, 0.9416], ["O", 0.8057, 0.1748, 0.6876], ["O", 0.4756, 0.273, 0.6771], ["Hf", 0.3162, 0.3071, 0.9334], ["Hf", 0.5702, 0.7794, 0.5443], ["O", 0.926, 0.1675, 0.9381], ["O", 0.6158, 0.0662, 0.492], ["O", 0.8896, 0.641, 0.6262], ["Hf", 0.2995, 0.3262, 0.6518], ["O", 0.6185, 0.7716, 0.656], ["O", 0.3664, 0.8606, 0.9772], ["O", 0.361, 0.4996, 0.6459], ["O", 0.7246, 0.7412, 0.5865], ["Hf", 0.9609, 0.2475, 0.6788], ["Hf", 0.2435, 0.4703, 0.7889], ["Hf", 0.9498, 0.5673, 0.73], ["O", 0.3888, 0.4068, 0.8883], ["O", 0.8428, 0.509, 0.7824], ["O", 0.2654, 0.6289, 0.7484], ["Hf", 0.7224, 0.7774, 0.9248], ["O", 0.9183, 0.7523, 0.938], ["Hf", 0.4262, 0.7794, 0.8473], ["O", 0.9725, 0.7197, 0.5259], ["O", 0.4084, 0.3754, 0.7983], ["O", 0.2254, 0.1854, 0.905], ["O", 0.244, 0.252, 0.5053], ["O", 0.0084, 0.9813, 0.5185], ["O", 0.7679, 0.7685, 0.7784], ["Hf", 0.2995, 0.6404, 0.6083], ["Hf", 0.0554, 0.144, 0.7879], ["Hf", 0.7309, 0.1686, 0.7941], ["O", 0.4603, 0.8635, 0.4947], ["Hf", 0.9776, 0.4186, 0.8202], ["Hf", 0.3183, 0.0889, 0.5911], ["Hf", 0.6413, 0.1818, 0.6681], ["O", 0.4342, 0.6928, 0.5718], ["O", 0.1763, 0.4958, 0.5927], ["O", 0.9949, 0.7606, 0.7296], ["O", 0.646, 0.376, 0.9004], ["Hf", 0.2344, 0.8065, 0.9271], ["O", 0.7004, 0.4808, 0.6261], ["Hf", 0.365, 0.9778, 0.7751], ["Hf", 0.7669, 0.5117, 0.8791], ["O", 0.7338, 0.9963, 0.7832], ["Hf", 0.7627, 0.2474, 0.9134], ["O", 0.7885, 0.9417, 0.9488], ["O", 0.937, 0.484, 0.5728], ["O", 0.6414, 0.501, 0.8281], ["O", 0.3731, 0.3884, 0.4462], ["O", 0.4589, 0.2212, 0.9489], ["Hf", 0.9961, 0.0751, 0.5802], ["Hf", 0.2576, 0.5529, 0.8857], ["Hf", 0.1897, 0.0415, 0.8729], ["O", 0.7363, 0.2557, 0.525], ["O", 0.7779, 0.6231, 0.7132], ["O", 0.0315, 0.1072, 0.6435], ["O", 0.2322, 0.7794, 0.5168], ["O", 0.9716, 0.0003, 0.7596], ["Hf", 0.5274, 0.3798, 0.8472], ["O", 0.6295, 0.2239, 0.7404], ["Hf", 0.4578, 0.2821, 0.7425], ["O", 0.3117, 0.9137, 0.8821], ["O", 0.8089, 0.0497, 0.5833], ["O", 0.6928, 0.7248, 0.5018], ["Hf", 0.1638, 0.0473, 0.6887], ["O", 0.1103, 0.4682, 0.5015], ["Hf", 0.9725, 0.7352, 0.8698], ["O", 0.4688, 0.1262, 0.5633], ["O", 0.2855, 0.1364, 0.6553], ["Hf", 0.7767, 0.3762, 0.5791], ["Hf", 0.8484, 0.6314, 0.556], ["Hf", 0.636, 0.1112, 0.5548], ["O", 0.1172, 0.3143, 0.7935], ["O", 0.387, 0.9472, 0.6184], ["O", 0.3368, 0.5922, 0.8292], ["O", 0.2742, 0.5957, 0.4028], ["O", 0.4464, 0.9242, 0.7221], ["O", 0.1381, 0.6894, 0.8905], ["Hf", 0.7251, 0.6312, 0.6508], ["Hf", 0.1608, 0.7772, 0.7671], ["O", 0.736, 0.5081, 0.5396], ["O", 0.8466, 0.865, 0.6751], ["O", 0.125, 0.8941, 0.666], ["O", 0.0203, 0.0929, 0.8526], ["O", 0.5943, 0.8374, 0.8849], ["O", 0.3019, 0.8215, 0.8036], ["Hf", 0.0897, 0.8306, 0.55], ["O", 0.7597, 0.6889, 0.8693], ["O", 0.37, 0.1433, 0.75], ["O", 0.3699, 0.7195, 0.6637], ["O", 0.6177, 0.9298, 0.571], ["O", 0.3633, 0.6996, 0.9045], ["O", 0.3612, 0.3618, 0.9977], ["O", 0.0666, 0.6075, 0.6744], ["O", 0.8442, 0.3605, 0.9695], ["O", 0.3218, 0.4113, 0.7246], ["O", 0.5446, 0.5607, 0.7339], ["Hf", 0.7575, 0.9079, 0.6162], ["O", 0.1661, 0.0018, 0.5755], ["O", 0.0363, 0.2321, 0.5573], ["O", 0.2088, 0.9361, 0.7415], ["O", 0.2223, 0.0698, 0.8114], ["O", 0.8502, 0.8829, 0.4673], ["O", 0.1482, 0.7231, 0.9754], ["O", 0.6865, 0.156, 0.9655], ["O", 0.5993, 0.7349, 0.9658], ["Hf", 0.4809, 0.8772, 0.6636], ["O", 0.1476, 0.7362, 0.6033], ["Hf", 0.9114, 0.0169, 0.8961], ["O", 0.9405, 0.4228, 0.6974], ["Hf", 0.0127, 0.7763, 0.6524], ["Hf", 0.8616, 0.8836, 0.741], ["O", 0.1271, 0.3438, 0.6572], ["O", 0.0861, 0.2928, 0.9969], ["O", 0.5957, 0.2329, 0.8266], ["Hf", 0.6809, 0.606, 0.7736], ["Hf", 0.024, 0.4757, 0.6307], ["O", 0.8931, 0.2424, 0.7925], ["O", 0.2848, 0.2765, 0.591], ["O", 0.9533, 0.8766, 0.5987], ["O", 0.0766, 0.9194, 0.904], ["O", 0.8645, 0.3607, 0.8713], ["O", 0.9386, 0.5641, 0.8591], ["O", 0.1503, 0.4606, 0.8492], ["O", 0.0723, 0.5332, 0.7742], ["Hf", 0.6735, 0.8619, 0.8257], ["O", 0.9043, 0.3257, 0.6242], ["Hf", 0.387, 0.5785, 0.7062], ["O", 0.9009, 0.3652, 0.4805], ["O", 0.8413, 0.8823, 0.8645], ["O", 0.2316, 0.4724, 0.9468]]}, "structure_after_r2scan": {"lattice_angstrom": [[11.361, 0.0, 0.0], [0.0, 11.361, 0.0], [0.0, 0.0, 31.105]], "sites_fractional": [["Ge", 0.9779, 0.9713, 0.4604], ["Ge", 0.2738, 0.2636, 0.4504], ["Ge", 0.0073, 0.4587, 0.4567], ["Ge", 0.311, 0.7935, 0.4691], ["Ge", 0.5231, 0.9838, 0.4571], ["Ge", 0.7704, 0.2787, 0.4669], ["Ge", 0.4823, 0.4641, 0.4742], ["Ge", 0.7651, 0.7606, 0.4518], ["Ge", 0.1207, 0.35, 0.4053], ["Ge", 0.3862, 0.1121, 0.4139], ["Ge", 0.1419, 0.8741, 0.4177], ["Ge", 0.4106, 0.6354, 0.4273], ["Ge", 0.6268, 0.3847, 0.4186], ["Ge", 0.8688, 0.1247, 0.419], ["Ge", 0.6316, 0.8673, 0.4051], ["Ge", 0.8917, 0.6147, 0.4164], ["Ge", 0.9869, 0.2352, 0.3645], ["Ge", 0.2508, 0.0007, 0.3667], ["Ge", 0.0089, 0.7501, 0.3693], ["Ge", 0.2347, 0.489, 0.3641], ["Ge", 0.5083, 0.2513, 0.3689], ["Ge", 0.7543, 0.0043, 0.366], ["Ge", 0.4966, 0.7465, 0.3651], ["Ge", 0.7546, 0.4995, 0.3685], ["Ge", 0.125, 0.125, 0.3196], ["Ge", 0.375, 0.375, 0.3196], ["Ge", 0.125, 0.625, 0.3196], ["Ge", 0.375, 0.875, 0.3196], ["Ge", 0.625, 0.125, 0.3196], ["Ge", 0.875, 0.375, 0.3196], ["Ge", 0.625, 0.625, 0.3196], ["Ge", 0.875, 0.875, 0.3196], ["Ge", 0.0, 0.0, 0.2739], ["Ge", 0.25, 0.25, 0.2739], ["Ge", 0.0, 0.5, 0.2739], ["Ge", 0.25, 0.75, 0.2739], ["Ge", 0.5, 0.0, 0.2739], ["Ge", 0.75, 0.25, 0.2739], ["Ge", 0.5, 0.5, 0.2739], ["Ge", 0.75, 0.75, 0.2739], ["Ge", 0.125, 0.375, 0.2283], ["Ge", 0.375, 0.125, 0.2283], ["Ge", 0.125, 0.875, 0.2283], ["Ge", 0.375, 0.625, 0.2283], ["Ge", 0.625, 0.375, 0.2283], ["Ge", 0.875, 0.125, 0.2283], ["Ge", 0.625, 0.875, 0.2283], ["Ge", 0.875, 0.625, 0.2283], ["Ge", 0.0, 0.25, 0.1826], ["Ge", 0.25, 0.0, 0.1826], ["Ge", 0.0, 0.75, 0.1826], ["Ge", 0.25, 0.5, 0.1826], ["Ge", 0.5, 0.25, 0.1826], ["Ge", 0.75, 0.0, 0.1826], ["Ge", 0.5, 0.75, 0.1826], ["Ge", 0.75, 0.5, 0.1826], ["Ge", 0.125, 0.125, 0.137], ["Ge", 0.375, 0.375, 0.137], ["Ge", 0.125, 0.625, 0.137], ["Ge", 0.375, 0.875, 0.137], ["Ge", 0.625, 0.125, 0.137], ["Ge", 0.875, 0.375, 0.137], ["Ge", 0.625, 0.625, 0.137], ["Ge", 0.875, 0.875, 0.137], ["Ge", 0.9994, 0.0029, 0.0907], ["Ge", 0.2486, 0.2481, 0.0903], ["Ge", 0.9932, 0.5019, 0.0892], ["Ge", 0.2404, 0.7556, 0.0886], ["Ge", 0.4984, 0.0039, 0.0935], ["Ge", 0.7444, 0.256, 0.0892], ["Ge", 0.5004, 0.5027, 0.0889], ["Ge", 0.749, 0.754, 0.0865], ["Ge", 0.1263, 0.3793, 0.0446], ["Ge", 0.3687, 0.1123, 0.0463], ["Ge", 0.1201, 0.8898, 0.0409], ["Ge", 0.3785, 0.6371, 0.0441], ["Ge", 0.6261, 0.3835, 0.039], ["Ge", 0.8659, 0.1223, 0.0456], ["Ge", 0.6207, 0.8964, 0.0436], ["Ge", 0.8803, 0.6277, 0.0383], ["Ge", 0.9426, 0.2425, 0.9873], ["Ge", 0.2614, 0.9947, 0.9916], ["Ge", 0.0025, 0.7538, 0.9883], ["Ge", 0.2645, 0.495, 0.0028], ["Ge", 0.4834, 0.2536, 0.0032], ["Ge", 0.7328, 0.0292, 0.9917], ["Ge", 0.4856, 0.782, 0.0012], ["Ge", 0.7699, 0.4916, 0.99], ["O", 0.7794, 0.1215, 0.8682], ["O", 0.0781, 0.1736, 0.7212], ["O", 0.568, 0.7194, 0.8085], ["O", 0.0511, 0.7819, 0.8138], ["O", 0.6615, 0.238, 0.6056], ["O", 0.5007, 0.9354, 0.8154], ["O", 0.6233, 0.0149, 0.6532], ["Hf", 0.156, 0.3529, 0.5458], ["O", 0.751, 0.5677, 0.9398], ["O", 0.8032, 0.1779, 0.6877], ["O", 0.4746, 0.2761, 0.6769], ["Hf", 0.317, 0.3095, 0.9324], ["Hf", 0.5664, 0.7817, 0.5434], ["O", 0.9266, 0.1654, 0.937], ["O", 0.6163, 0.065, 0.4906], ["O", 0.8859, 0.6415, 0.6254], ["Hf", 0.2969, 0.3295, 0.651], ["O", 0.6198, 0.7776, 0.6556], ["O", 0.363, 0.8604, 0.9757], ["O", 0.3546, 0.5042, 0.6455], ["O", 0.7182, 0.7377, 0.5863], ["Hf", 0.9571, 0.2503, 0.6771], ["Hf", 0.2427, 0.4744, 0.7872], ["Hf", 0.947, 0.5692, 0.728], ["O", 0.3871, 0.4096, 0.8873], ["O", 0.8409, 0.5082, 0.7803], ["O", 0.2596, 0.6354, 0.7464], ["Hf", 0.7216, 0.777, 0.924], ["O", 0.9201, 0.7508, 0.9372], ["Hf", 0.4228, 0.7796, 0.8454], ["O", 0.9698, 0.7181, 0.5254], ["O", 0.4078, 0.3806, 0.7977], ["O", 0.2274, 0.188, 0.9036], ["O", 0.2442, 0.2495, 0.5055], ["O", 0.0074, 0.9817, 0.5176], ["O", 0.7704, 0.7681, 0.7782], ["Hf", 0.2967, 0.6426, 0.6067], ["Hf", 0.0586, 0.146, 0.7865], ["Hf", 0.7323, 0.1713, 0.7913], ["O", 0.4565, 0.8681, 0.4943], ["Hf", 0.9795, 0.4164, 0.8174], ["Hf", 0.3142, 0.0904, 0.5907], ["Hf", 0.6394, 0.1856, 0.6667], ["O", 0.434, 0.6919, 0.5707], ["O", 0.1746, 0.4995, 0.591], ["O", 0.9917, 0.7598, 0.7277], ["O", 0.6481, 0.3771, 0.8986], ["Hf", 0.2319, 0.8106, 0.9261], ["O", 0.6929, 0.4805, 0.6241], ["Hf", 0.3667, 0.9831, 0.7735], ["Hf", 0.7697, 0.5117, 0.8768], ["O", 0.7339, 0.997, 0.7814], ["Hf", 0.7643, 0.2478, 0.9118], ["O", 0.7865, 0.9422, 0.9468], ["O", 0.9314, 0.4845, 0.5714], ["O", 0.6425, 0.5023, 0.827], ["O", 0.3658, 0.3876, 0.4445], ["O", 0.4612, 0.2236, 0.9476], ["Hf", 0.9921, 0.0788, 0.5784], ["Hf", 0.256, 0.5577, 0.8843], ["Hf", 0.1896, 0.0458, 0.8718], ["O", 0.7332, 0.2527, 0.524], ["O", 0.775, 0.6216, 0.7111], ["O", 0.0257, 0.1068, 0.6425], ["O", 0.228, 0.7892, 0.5165], ["O", 0.9719, 0.9989, 0.7602], ["Hf", 0.5269, 0.3813, 0.8469], ["O", 0.6305, 0.2269, 0.7396], ["Hf", 0.4603, 0.2884, 0.7428], ["O", 0.3096, 0.915, 0.8797], ["O", 0.8065, 0.0545, 0.5833], ["O", 0.6941, 0.7272, 0.5026], ["Hf", 0.1577, 0.0482, 0.6858], ["O", 0.105, 0.466, 0.5006], ["Hf", 0.9694, 0.7333, 0.8678], ["O", 0.4646, 0.1236, 0.5613], ["O", 0.2806, 0.1403, 0.6551], ["Hf", 0.7718, 0.3756, 0.5784], ["Hf", 0.8396, 0.6321, 0.5536], ["Hf", 0.634, 0.1118, 0.5531], ["O", 0.1183, 0.3142, 0.7923], ["O", 0.3821, 0.9503, 0.6187], ["O", 0.3354, 0.5959, 0.8279], ["O", 0.2713, 0.5964, 0.4041], ["O", 0.4481, 0.9213, 0.7218], ["O", 0.136, 0.6913, 0.8897], ["Hf", 0.721, 0.632, 0.6493], ["Hf", 0.158, 0.7843, 0.7644], ["O", 0.7316, 0.5052, 0.5373], ["O", 0.8466, 0.8733, 0.6748], ["O", 0.1253, 0.8904, 0.6664], ["O", 0.0213, 0.0933, 0.8507], ["O", 0.5962, 0.8376, 0.8833], ["O", 0.3032, 0.8223, 0.8003], ["Hf", 0.0835, 0.8302, 0.5494], ["O", 0.767, 0.6887, 0.8687], ["O", 0.3773, 0.1482, 0.7516], ["O", 0.3692, 0.7222, 0.6621], ["O", 0.6168, 0.9305, 0.57], ["O", 0.3616, 0.7012, 0.9032], ["O", 0.3554, 0.3599, 0.9973], ["O", 0.0638, 0.6092, 0.673], ["O", 0.8472, 0.3616, 0.9668], ["O", 0.322, 0.4142, 0.7232], ["O", 0.5424, 0.568, 0.7312], ["Hf", 0.7573, 0.9082, 0.6161], ["O", 0.1613, 0.0062, 0.5757], ["O", 0.0353, 0.2339, 0.5568], ["O", 0.2086, 0.9431, 0.7395], ["O", 0.2197, 0.0724, 0.81], ["O", 0.8487, 0.8856, 0.4656], ["O", 0.1493, 0.7163, 0.9742], ["O", 0.6894, 0.1585, 0.9636], ["O", 0.5949, 0.7356, 0.9646], ["Hf", 0.4792, 0.8801, 0.663], ["O", 0.1439, 0.7378, 0.6023], ["Hf", 0.9136, 0.018, 0.8941], ["O", 0.9372, 0.4258, 0.6939], ["Hf", 0.01, 0.7766, 0.6521], ["Hf", 0.8605, 0.8863, 0.7403], ["O", 0.124, 0.3465, 0.6558], ["O", 0.0857, 0.2995, 0.9945], ["O", 0.5983, 0.2381, 0.8245], ["Hf", 0.6798, 0.6087, 0.7717], ["Hf", 0.019, 0.4797, 0.6291], ["O", 0.8946, 0.2442, 0.7908], ["O", 0.2864, 0.2803, 0.5902], ["O", 0.945, 0.8754, 0.5983], ["O", 0.0784, 0.926, 0.9051], ["O", 0.8655, 0.3594, 0.8697], ["O", 0.9417, 0.5622, 0.8575], ["O", 0.1523, 0.4627, 0.8467], ["O", 0.0691, 0.5299, 0.7724], ["Hf", 0.6725, 0.863, 0.8243], ["O", 0.9024, 0.3245, 0.622], ["Hf", 0.3841, 0.5823, 0.7046], ["O", 0.8966, 0.365, 0.4784], ["O", 0.8444, 0.8837, 0.8621], ["O", 0.2346, 0.4778, 0.9457]]}, "definitions": "The barrier for holes is the channel's valence edge less the insulator's, and that for electrons is the insulator's conduction edge less the channel's. By our own rule, the glass's valence edge passes over one filled level for every 20 anions, which in oxides usually puts it 0.2 to 0.7 eV under the highest, and with nitrogen can put it further. Its conduction edge passes over up to as many empty levels that are spread over fewer than ten atoms.", "run_times": ["r²SCAN and HSE06 on the channel's crystal in our DFT code (8 atoms): 44 s on 16 vCPUs (Intel Xeon).", "melt, quench and vibrations of the glass with PET-MAD, 6 runs (99 atoms): 858 to 1,550 s each on 4 vCPUs (AMD EPYC, Intel Xeon).", "r²SCAN relaxation of the glass in our DFT code, 6 runs (99 atoms): 121 to 575 s each on 16 vCPUs (AMD EPYC, Intel Xeon).", "levels of the glass in our DFT code, once with HSE06 and twice with dielectric-dependent PBE0, 6 runs (99 atoms): 457 to 883 s each on 16 vCPUs (AMD EPYC, Intel Xeon).", "melt and quench of the insulator on the channel with PET-MAD, 10 runs (227 atoms): 602 to 954 s each on 16 vCPUs (AMD EPYC, Intel Xeon).", "r²SCAN dynamics of the stack in our DFT code, 390 runs (227 atoms): 881 to 5,518 s each on 16 vCPUs (AMD EPYC, Intel Xeon).", "r²SCAN relaxation of the stack in our DFT code, 20 runs (227 atoms): 292 to 888 s each on 16 vCPUs (AMD EPYC, Intel Xeon)."]}